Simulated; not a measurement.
{"formula": "AgIn3", "space_group": "P4/mmm", "property": "optical response and colour of a metal", "method": {"name": "r²SCAN", "program": "dft", "known_error": "In our tests on 21 metals, its reflectance near 633 nm missed the measured one by 4 percentage points in the median, but by 19 to 28 in copper, TiN and AuAl₂, and in an earlier test by 38 in VN."}, "notes": ["The spectrum is that of independent particles, without local fields or spin–orbit coupling. The free electrons' damping isn't calculated, but taken as 0.1 eV. The transitions between bands are smeared by 0.1 eV, and their lifetimes, which would smooth peaks and dips, are left out.", "A reflectance is a flat surface's at normal incidence, and the colour is that of its mirror reflection in daylight. They and ε are means over polarisations. The film is free-standing and has that mean ε, and the sunlight is AM1.5G. The sphere is far smaller than the wavelength, and a value for a range is a mean over photon energy.", "r²SCAN puts the filled d bands of Ag too high, so any transitions from them begin too low, in a true metal by some tenths of an eV.", "The lowest plasmon is taken as the first energy at which ε₁ rises through zero with an ε₂ under 2, or under 5 if that zero is sharp. The strongest peak of energy loss can lie far higher. Over 8 eV ε₁ often grazes zero, so the plasmon can be many eV wide, and another zero could have counted. Its energy hasn't been tested against measurement."], "values": {"unscreened_plasma_energy_of_free_electrons_eV": 8.65, "least_unscreened_plasma_energy_over_polarisations_eV": 7.23, "polarisation_of_plasmon_and_onset": "across c", "lowest_plasmon_eV": 10.61, "interband_onset_eV": null, "reflectance_percent": {"450 nm": 89, "550 nm": 88, "633 nm": 88, "650 nm": 88}, "permittivity_at_633_nm": {"ε1": -38, "ε2": 17}, "interband_ε2": {"0.5 eV": 75, "0.75 eV": 101, "1 eV": 75, "1.25 eV": 43, "1.5 eV": 33, "2 eV": 15, "3 eV": 4.3, "5 eV": 1.5}, "plasmonic_quality_−ε1/ε2_at_633_nm": 2.2, "colour_CIELAB": {"L*": 95, "a*": 0, "b*": -1, "C*": 1}, "sunlight_absorbed_by_an_opaque_piece_percent": 12, "daylight_through_a_10_nm_film_percent": 15, "width_of_hyperbolic_range_eV": 0.0, "absorption_of_a_small_sphere_in_water_um2_per_um3": {"400 to 700 nm": 4.4, "700 to 1350 nm": 1.1}, "mean_interband_ε2_from_800_to_2500_nm": 67}, "structure": {"cell": {"a": 3.248, "c": 8.806}, "sites": [["Ag", "1a", 0, 0, 0], ["In", "1b", 0, 0, 0.5], ["In", "2h", 0.5, 0.5, 0.2204]], "relaxed_in": "r²SCAN", "starting_structure": "a calculated one from the Alexandria database"}, "ground_state": {"method": "r²SCAN", "program": "dft", "energy_above_hull_meV_per_atom": 53, "magnetic_order": "none"}, "notes_on_the_results": {"notes": ["The free electrons' plasma energy is 8.65 eV (9.3 across c and 7.2 along c). The plasmon is given for light polarised across c, where the crystal conducts best. With the transitions between bands, the lowest plasmon lies at 10.61 eV, where that polarisation's ε₁ rises through zero and ε₂, with the free electrons' part, is 0.62.", "Up to 8 eV, the mean ε₂ of the transitions between bands has a local peak of 105 at 0.8 eV. For light polarised across c, the ε₂ of the transitions between bands is already over 1 at 0.3 eV, the lowest energy that is looked at, so no onset is given. A clear window, in which it stays under 1 just above the plasmon, is looked for only where the plasmon lies under 5 eV.", "At 633 nm, depending on the polarisation, it reflects 90% across c and 85% along c, a contrast of 5 points.", "The absorption of a small sphere of it in water has no strong, clear peak between 0.5 and 5 eV, but rises to 208 μm² per μm³ by 5 eV. The sphere's plasmon needs ε₁ near −3.5 and a small ε₂.", "The remaining notes are on the crystal's structure and ground state.", "Another structure of this formula, one built by analogy with a form of Ag₃In₈Ga, in space group Pm-3m, lies 46 meV per atom below the crystal."]}, "run_times": {"this_property": ["r²SCAN single point with independent-particle optics (4 atoms, 845 k-points, 58 bands, k·p interpolation between the k-points): 53 s on 4 vCPUs (Intel Xeon)."]}}